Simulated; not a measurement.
{"formula": "GdIrCl6", "space_group": "C2", "property": "magnetic ground state among collinear orders", "method": {"name": "r²SCAN+rVV10", "program": "dft", "known_error": "On compounds whose moments are Gd's in our tests, it told rightly whether a magnet has a net moment or is an antiferromagnet in 74 of 88, and gave a net moment to 14 of the 68 antiferromagnets. Its competing phases and elements may have used any of our builds. Put on one zero, their energies agreed within 0.13 meV per atom in nine of ten, but about one magnetic run in fifty ended in another state."}, "notes": ["The moments are spins alone, and a site's is that within a sphere whose radius is about 0.4 of its atom's shortest bond.", "The values with spin–orbit coupling rest on a further run, with no atom moved and the spins started along c. All the others leave it out.", "The gap of a halide in r²SCAN+rVV10 is typically 25 to 35% too narrow, by our tests."], "caution": "Some of these results are doubtful; see the notes after them.", "values": {"magnetic_order": "ferromagnetic", "kind_of_order_is_decided_in_this_method": false, "net_moment_μB_per_formula_unit": 7.0, "magnetisation_T": 0.4, "site_moments_μB": {"Gd": 6.93}, "with_spin_orbit": {"sizes_of_spin_moments_μB": {"Gd": 6.91}, "net_spin_moment_μB_per_formula_unit": 6.97}, "without_it_on_the_same_k_points": {"sizes_of_spin_moments_μB": {"Gd": 6.93}, "net_spin_moment_μB_per_formula_unit": 7.0}}, "structure": {"cell": {"a": 6.293, "b": 10.868, "c": 6.252, "beta": 109.53}, "sites": [["Gd", "2a", 0, 0, 0], ["Ir", "2a", 0, 0.6682, 0], ["Cl", "4c", 0.2236, 0.6741, 0.7622], ["Cl", "4c", 0.222, 0.5149, 0.2435], ["Cl", "4c", 0.2373, 0.8151, 0.2468]], "relaxed_in": "r²SCAN+rVV10", "starting_structure": "a calculated one from the Open Quantum Materials Database"}, "ground_state": {"method": "r²SCAN+rVV10", "program": "dft", "energy_above_hull_meV_per_atom": 57}, "notes_on_the_results": {"notes": ["The lowest orders that were compared lie within 1 meV per magnetic atom of each other, so in this method the crystal would order only below about 10 K, if at all, unless other pairs of spins couple more strongly.", "The magnetic order is undecided, since the lowest states are too close to rank with confidence. One of them has opposed spins and no net moment, and the values are for another.", "This is the lowest state found from six collinear starts. With the full k-points, and relaxed only where that promised a gain, the best other state, in which the share of Gd–Gd pairs that are opposed is all at 6.25 Å, 2/3 at 6.28 Å and all at 7.24 Å, lies within 0.1 meV per Gd of it."]}}